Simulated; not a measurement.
{"solid": "Ir3Si5", "about": "A crystal that was tested as a rival to conductors in their atomic layer deposition. It may be unstable, or no solid at these temperatures. It was relaxed from a database's structure, with no shaking. No other forms were searched, so this needn't be the lowest or the usual one.", "method": "Plane-wave PAW DFT, with no Hubbard U or spin–orbit coupling. rev-vdW-DF2 made the structures, and the other functionals are single points on those. Each energy had a search for lower electronic states, and is extrapolated to no smearing. optB88-vdW is close kin to rev-vdW-DF2, so their agreement shows little, and RPBE has no dispersion, which leaves layered and molecular crystals strained or unbound. Every functional's thermal terms come from rev-vdW-DF2's harmonic phonons (by phonopy), at a fixed volume, with no electronic, magnetic or configurational entropy. Melting, sublimation and other changes of phase are ignored.", "lab_check": "Against 26 measured enthalpies of formation of silicides and aluminides, the mean absolute error was 0.032 eV an atom (5.9% of the mean size) in rev-vdW-DF2, 0.046 (8.6%) in r²SCAN+rVV10, 0.049 (9.1%) in optB88-vdW and 0.026 (4.8%) in RPBE. In rev-vdW-DF2, 226 differences between them of over 0.1 eV an atom (0.29 on average) were 15% off, and 100% had the right sign. So rev-vdW-DF2 met our pass mark (0.07 eV an atom and 15%, with differences under 50% off and 85% right in sign). Other solids weren't checked.", "formation_in_eV_an_atom": {"from": "solid Ir and solid Si", "static_energy": {"rev-vdW-DF2": -0.579, "r²SCAN+rVV10": -0.657, "optB88-vdW": -0.524, "RPBE": -0.602}, "agreement_on_that": "The methods agree on the sign, and range over 0.13 eV an atom, or 23% of their mean.", "enthalpy_at_298_K": {"rev-vdW-DF2": -0.579, "r²SCAN+rVV10": -0.658, "optB88-vdW": -0.525, "RPBE": -0.603}, "free_energy_at_200_°C": {"rev-vdW-DF2": -0.572, "r²SCAN+rVV10": -0.651, "optB88-vdW": -0.518, "RPBE": -0.595}, "free_energy_at_300_°C": {"rev-vdW-DF2": -0.57, "r²SCAN+rVV10": -0.649, "optB88-vdW": -0.516, "RPBE": -0.594}, "free_energy_at_400_°C": {"rev-vdW-DF2": -0.569, "r²SCAN+rVV10": -0.647, "optB88-vdW": -0.515, "RPBE": -0.592}}, "in_rev-vdW-DF2": {"space_group": "P2_1/c (14)", "volume_in_Å³_an_atom": 14.97, "shortest_distances_in_Å": {"Ir–Ir": 2.906, "Ir–Si": 2.34, "Si–Si": 2.535}, "structure": {"cell": {"a_Å": 6.452, "b_Å": 14.269, "c_Å": 11.638, "alpha": 90.0, "beta": 116.581, "gamma": 90.0}, "fractional_positions": "Si 0.4467 0.7204 0.3097; Si 0.5533 0.2204 0.1903; Si 0.5533 0.2796 0.6903; Si 0.4467 0.7796 0.8097; Si 0.6159 0.7488 0.6436; Si 0.3841 0.2488 0.8564; Si 0.3841 0.2512 0.3564; Si 0.6159 0.7512 0.1436; Si 0.7430 0.5120 0.7952; Si 0.2570 0.0120 0.7048; Si 0.2570 0.4880 0.2048; Si 0.7430 0.9880 0.2952; Si 0.0474 0.8496 0.5909; Si 0.9526 0.3496 0.9091; Si 0.9526 0.1504 0.4091; Si 0.6719 0.5572 0.3351; Si 0.0474 0.6504 0.0909; Si 0.3531 0.0637 0.5097; Si 0.3531 0.4363 0.0097; Si 0.6469 0.9363 0.4903; Si 0.1398 0.8870 0.3912; Si 0.8602 0.3870 0.1088; Si 0.8602 0.1130 0.6088; Si 0.1398 0.6130 0.8912; Si 0.0738 0.8412 0.9328; Si 0.9262 0.3412 0.5672; Si 0.9262 0.1588 0.0672; Si 0.0738 0.6588 0.4328; Si 0.2557 0.4901 0.4233; Si 0.7443 0.9901 0.0767; Si 0.7443 0.5099 0.5767; Si 0.2557 0.0099 0.9233; Si 0.1365 0.6095 0.6727; Si 0.8635 0.1095 0.8273; Si 0.8635 0.3905 0.3273; Si 0.1365 0.8905 0.1727; Si 0.6719 0.9428 0.8351; Si 0.3281 0.4428 0.6649; Si 0.3281 0.0572 0.1649; Si 0.6469 0.5637 0.9903; Ir 0.7671 0.6644 0.5068; Ir 0.2329 0.1644 0.9932; Ir 0.2329 0.3356 0.4932; Ir 0.7671 0.8356 0.0068; Ir 0.7630 0.8334 0.3666; Ir 0.2370 0.3334 0.1334; Ir 0.2370 0.1666 0.6334; Ir 0.7630 0.6666 0.8666; Ir 0.9181 0.5434 0.2270; Ir 0.0819 0.0434 0.2730; Ir 0.0819 0.4566 0.7730; Ir 0.9181 0.9566 0.7270; Ir 0.0481 0.7477 0.2560; Ir 0.9519 0.2477 0.2440; Ir 0.9519 0.2523 0.7440; Ir 0.0481 0.7523 0.7560; Ir 0.4331 0.9065 0.1033; Ir 0.5669 0.4065 0.3967; Ir 0.5669 0.0935 0.8967; Ir 0.4331 0.5935 0.6033; Ir 0.5727 0.0982 0.3891; Ir 0.4273 0.5982 0.1109; Ir 0.4273 0.9018 0.6109; Ir 0.5727 0.4018 0.8891"}, "phonons": {"atoms_in_the_supercell": 128, "highest_in_cm⁻¹_with_no_LO–TO_splitting": 490, "zero_point_energy_in_eV_an_atom": 0.048, "entropy_at_298_K_in_J/K_a_mole_of_formula_units": 195.7}}, "Kohn–Sham_gap_in_eV_on_the_k-mesh,_which_can_miss_the_band_edges_or_a_crossing": {"rev-vdW-DF2": 0.94, "r²SCAN+rVV10": 1.13, "optB88-vdW": 0.94, "RPBE": 0.98}, "run_times": ["rev-vdW-DF2 relaxation of a crystal (64 atoms): 45 s on 16 vCPUs (AMD EPYC).", "rev-vdW-DF2 single point, with a search for lower electronic states (64 atoms): 114 s on 16 vCPUs (AMD EPYC).", "r²SCAN+rVV10 single point, with a search for lower electronic states (64 atoms): 123 s on 16 vCPUs (AMD EPYC).", "optB88-vdW single point, with a search for lower electronic states (64 atoms): 138 s on 16 vCPUs (AMD EPYC).", "RPBE single point, with a search for lower electronic states (64 atoms): 86 s on 16 vCPUs (AMD EPYC).", "rev-vdW-DF2 forces for phonopy's finite displacements, in the DFT code (128 atoms): 2,214 s on 16 vCPUs (AMD EPYC)."]}